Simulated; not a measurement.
{"material": "amorphous In₉₀Ge₁₀ oxide", "family": "amorphous oxide semiconductors", "design": {"base": "In", "second": "Ge", "second_percent": 10, "third": null, "third_percent": 0, "fourth": null, "fourth_percent": 0}, "nominal_atomic_percent": {"Ge": 3.92, "In": 35.29, "O": 60.78}, "method": "One cell of this glass, which learned potentials quenched from the melt and DFT then relaxed. One cell's values scatter about the glass's. Springs kept the hot anions from pairing. So fast a quench leaves more disorder than a real glass has, and the composition may really crystallise or unmix. VASP then calculated the cells in r²SCAN+rVV10 at one k-point, without spin. A cell counts as relaxed if no force is over 0.15 eV/Å. A learned potential proposes how the ions follow a strain or a field, and directions in which it slides are pinned. That can leave one cell's modulus a fifth too high. The moduli are Voigt's averages, an upper bound. Neighbours are counted within 1.32 times the cation's usual distance to its three nearest anions, and their means are over the cations. The mean bond length averages each kind of bond's median. The formation energy is from the elements' crystals and molecules, whose runs had their own cutoff and k-meshes, with no correction. The electrons' responses are plain r²SCAN's. The spectrum is of independent electrons on a finer mesh, with the empty bands raised by HSE06's shift. Tauc's line is fitted where α is 30,000 to 200,000 per cm, and no gap is given where it ends well below the cells' lowest transitions. The index is at 633 nm, from ε∞ in a finite field, with that spectrum's dispersion.", "check_against_measurements": {"summary": "Against measurements on dense films and bulk glasses of oxides and oxynitrides, this method's mean error, and its root-mean-square error in a change, were: density 1% low and 5% (45 cases); Young's modulus 18% low and 21% (29 cases); index 1% high and 3% (34 cases); dielectric constant κ 3% low and 37% (76 cases); Tauc gap 13% low and 23% (31 cases, and 1 with no value). Over amorphous materials of all sorts, they were 1% high and 2% for 50 bond lengths, and 1% high and 13% for 53 coordination numbers. No formation energy or thermal conductivity was compared.", "properties": {"density": {"bar": "met", "least_change_taken_as_resolved": "12%"}, "Young's modulus": {"bar": "missed, with an error in a change of 21% (23% among films), against a bar of 11% and 64% for predicting no change", "least_change_taken_as_resolved": "26%"}, "refractive index": {"bar": "missed, with an error in a change of 4.1% among films, against a bar of 3.5% and 19% for predicting no change", "least_change_taken_as_resolved": "7%"}, "dielectric constant κ": {"bar": "missed, with an error in a change of 37% (45% among films), against a bar of 15% and 90% for predicting no change", "least_change_taken_as_resolved": "57%"}, "mean bond length": {"bar": "missed, with an error in a change of 2.7% among films, against a bar of 2% and 22% for predicting no change", "least_change_taken_as_resolved": "4%"}, "mean coordination number": {"bar": "missed, with an error in a change of 13% (15% among films), against a bar of 10% and 69% for predicting no change", "least_change_taken_as_resolved": "17%"}}}, "atoms_in_the_cell": {"Ge": 4, "In": 36, "O": 62}, "density_g_per_cm3": 6.776, "youngs_modulus_gpa": 105.585, "mean_coordination": 5.55, "mean_bond_length_angstrom": 2.136, "formation_energy_ev_per_atom": -1.793, "bulk_modulus_gpa": 122.564, "shear_modulus_gpa": 38.92, "failures": [], "structure_from_the_learned_potential": {"cubic_cell_side_angstrom": 11.024, "positions_angstrom": {"Ge": [[6.22, 1.017, 7.519], [8.069, 5.206, 5.722], [2.752, 10.462, 2.994], [7.789, 2.127, 0.922]], "In": [[3.971, 2.09, 9.67], [0.75, 10.686, 6.026], [7.622, 8.54, 0.83], [0.281, 5.59, 6.13], [1.651, 7.47, 8.511], [10.12, 8.057, 3.791], [2.298, 4.539, 0.154], [9.565, 2.219, 6.815], [6.036, 7.193, 6.742], [0.181, 8.835, 0.817], [2.602, 7.902, 5.341], [5.88, 9.605, 4.415], [4.058, 2.165, 5.782], [7.237, 4.078, 9.037], [8.884, 7.374, 8.856], [3.576, 5.097, 7.914], [3.948, 9.805, 7.505], [6.936, 2.011, 4.476], [4.478, 1.618, 1.918], [4.528, 5.104, 4.345], [5.506, 4.804, 0.619], [2.304, 10.469, 10.413], [4.127, 7.915, 1.81], [0.211, 2.09, 0.497], [9.697, 3.574, 3.417], [9.601, 10.938, 9.54], [8.483, 9.864, 6.489], [1.542, 2.043, 7.902], [1.569, 2.623, 3.899], [5.288, 7.232, 9.941], [1.418, 5.825, 3.08], [9.594, 5.878, 0.728], [7.104, 6.362, 2.846], [10.558, 4.536, 9.06], [5.97, 10.77, 10.485], [9.588, 0.296, 3.502]], "O": [[10.358, 1.465, 5.052], [8.792, 5.084, 2.423], [6.393, 1.077, 1.08], [6.031, 1.996, 9.057], [7.973, 10.226, 10.706], [3.462, 2.988, 7.797], [2.469, 9.354, 1.616], [0.274, 3.682, 7.251], [4.001, 0.464, 0.073], [2.161, 6.302, 6.745], [8.238, 2.13, 2.683], [0.751, 7.151, 4.627], [2.038, 5.389, 9.323], [6.721, 5.842, 4.832], [5.458, 8.888, 0.27], [6.854, 6.552, 0.608], [0.141, 6.949, 1.873], [9.437, 6.187, 5.29], [10.915, 2.055, 2.55], [5.633, 4.853, 2.657], [3.884, 6.311, 0.475], [6.17, 2.514, 6.419], [8.455, 3.51, 5.212], [4.113, 3.218, 0.433], [1.871, 9.164, 7.023], [9.482, 9.297, 8.22], [8.428, 7.97, 2.659], [4.534, 8.584, 5.817], [8.8, 5.487, 9.835], [7.593, 0.02, 4.425], [2.044, 4.112, 2.15], [9.202, 1.624, 0.01], [2.443, 1.131, 2.575], [3.045, 3.782, 4.922], [5.763, 10.498, 8.454], [1.745, 2.474, 10.085], [10.508, 9.8, 2.503], [2.009, 1.395, 5.807], [4.778, 5.605, 6.376], [7.99, 0.685, 7.337], [5.048, 2.311, 3.797], [4.512, 10.573, 3.075], [1.991, 9.82, 4.401], [10.727, 6.499, 8.091], [7.224, 8.536, 5.679], [11.018, 4.297, 0.098], [7.234, 3.612, 0.206], [6.826, 7.749, 8.609], [9.5, 7.887, 10.914], [3.858, 7.87, 8.547], [8.996, 3.097, 8.557], [0.369, 4.353, 4.336], [5.344, 5.061, 9.398], [10.091, 9.726, 5.175], [2.905, 0.361, 8.601], [10.863, 0.746, 7.834], [1.478, 8.588, 10.226], [5.001, 0.293, 6.244], [3.279, 6.751, 3.575], [0.306, 10.994, 10.881], [7.635, 5.463, 7.371], [5.783, 8.072, 2.989]]}}, "structure_relaxed_by_dft": {"cubic_cell_side_angstrom": 10.99, "positions_angstrom": {"Ge": [[6.213, 1.007, 7.502], [8.046, 5.192, 5.705], [2.725, 10.434, 2.982], [7.762, 2.122, 0.923]], "In": [[3.966, 2.097, 9.645], [0.741, 10.644, 6.018], [7.604, 8.54, 0.819], [0.282, 5.565, 6.105], [1.639, 7.443, 8.47], [10.087, 8.033, 3.779], [2.29, 4.535, 0.17], [9.545, 2.215, 6.792], [5.998, 7.166, 6.72], [0.186, 8.804, 0.805], [2.595, 7.867, 5.312], [5.861, 9.584, 4.399], [4.05, 2.171, 5.779], [7.228, 4.051, 9.005], [8.863, 7.342, 8.813], [3.567, 5.089, 7.896], [3.937, 9.776, 7.469], [6.916, 2.005, 4.479], [4.448, 1.633, 1.926], [4.501, 5.064, 4.317], [5.491, 4.796, 0.608], [2.303, 10.433, 10.368], [4.092, 7.893, 1.798], [0.227, 2.073, 0.512], [9.653, 3.575, 3.389], [9.567, 10.923, 9.495], [8.454, 9.816, 6.47], [1.545, 2.031, 7.876], [1.543, 2.597, 3.919], [5.283, 7.217, 9.911], [1.41, 5.794, 3.062], [9.551, 5.863, 0.718], [7.066, 6.366, 2.84], [10.562, 4.513, 9.043], [5.936, 10.754, 10.454], [9.562, 0.297, 3.483]], "O": [[10.352, 1.44, 5.044], [8.754, 5.098, 2.425], [6.359, 1.079, 1.096], [6.029, 1.976, 9.053], [7.943, 10.225, 10.663], [3.463, 2.983, 7.778], [2.447, 9.323, 1.603], [0.282, 3.663, 7.217], [3.975, 0.471, 0.083], [2.161, 6.276, 6.717], [8.197, 2.136, 2.688], [0.748, 7.124, 4.606], [2.007, 5.365, 9.297], [6.693, 5.809, 4.812], [5.425, 8.872, 0.268], [6.839, 6.546, 0.597], [0.146, 6.916, 1.849], [9.407, 6.189, 5.274], [10.868, 2.038, 2.552], [5.618, 4.836, 2.637], [3.852, 6.288, 0.465], [6.167, 2.524, 6.423], [8.447, 3.495, 5.205], [4.1, 3.216, 0.436], [1.867, 9.128, 7.007], [9.464, 9.264, 8.195], [8.383, 7.981, 2.662], [4.516, 8.561, 5.787], [8.786, 5.46, 9.795], [7.57, 0.016, 4.408], [2.055, 4.071, 2.159], [9.183, 1.615, 0.026], [2.411, 1.137, 2.559], [3.005, 3.779, 4.931], [5.751, 10.45, 8.422], [1.737, 2.477, 10.047], [10.485, 9.77, 2.488], [2.019, 1.373, 5.79], [4.767, 5.565, 6.348], [7.984, 0.679, 7.318], [5.027, 2.337, 3.802], [4.488, 10.562, 3.075], [1.967, 9.78, 4.388], [10.694, 6.476, 8.048], [7.198, 8.493, 5.652], [10.987, 4.279, 0.128], [7.219, 3.612, 0.203], [6.814, 7.727, 8.576], [9.469, 7.873, 10.871], [3.86, 7.825, 8.501], [8.99, 3.07, 8.547], [0.35, 4.337, 4.321], [5.33, 5.037, 9.361], [10.059, 9.682, 5.163], [2.907, 0.361, 8.563], [10.836, 0.738, 7.817], [1.488, 8.549, 10.184], [5.005, 0.293, 6.207], [3.268, 6.721, 3.551], [0.312, 10.957, 10.842], [7.618, 5.44, 7.358], [5.741, 8.05, 2.982]]}}, "run_times": ["melt and quench on the learned potential PET-MAD-S 1.6 (with VASP's single points, to correct its pressure), 6 runs (102 atoms): 2,971 to 6,726 s each on 16 vCPUs (AMD EPYC).", "r²SCAN+rVV10 relaxation in VASP, 6 runs (102 atoms): 596 to 2,214 s each on 16 vCPUs (AMD EPYC, Intel Xeon).", "r²SCAN response to a field in VASP, 4 runs (102 atoms): 2,297 to 3,768 s each on 16 vCPUs (AMD EPYC, Intel Xeon).", "r²SCAN+rVV10 force constants in VASP, 4 runs (102 atoms): 1,690 to 2,226 s each on 16 vCPUs (AMD EPYC, Intel Xeon).", "r²SCAN+rVV10 elastic constants in VASP, 6 runs (102 atoms): 2,018 to 3,951 s each on 16 vCPUs (AMD EPYC, Intel Xeon).", "HSE06 levels in VASP, 4 runs (102 atoms): 153 to 458 s each on 16 vCPUs (AMD EPYC, Intel Xeon).", "r²SCAN optical spectrum in VASP, 4 runs (102 atoms): 1,267 to 1,983 s each on 16 vCPUs (AMD EPYC, Intel Xeon)."]}